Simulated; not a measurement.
{"material": "amorphous In₅₈Ga₃₀Sn₁₂ oxide", "nominal_atomic_percent": {"Ga": 11.72, "In": 22.66, "O": 60.94, "Sn": 4.69}, "how_its_cells_were_made": "The learned potential PET-MAD-S 1.6 cooled 6 melts of about 99 atoms (starting temperature 3500 to 3800 K) at 78 to 84 K/ps, with its pressure corrected to DFT's, to 45% of their starting temperature, and then to 300 K in a few ps. VASP, in r²SCAN+rVV10 without spin, then relaxed each glass's atoms and volume at 0 K. Springs kept the hot anions from pairing. So fast a quench leaves more disorder than a real glass has, and the composition may really crystallise or unmix.", "cell": "Number 3 of 6. One cell's values scatter about the glass's.", "atoms_in_the_cell": {"Ga": 12, "In": 22, "O": 59, "Sn": 4}, "structure": {"method": "A learned potential's quench, last relaxed in r²SCAN+rVV10 by our DFT code.", "cubic_cell_side_angstrom": 10.783, "positions_angstrom": {"Ga": [[7.76, 10.46, 7.61], [10.63, 7.51, 10.77], [2.58, 5.62, 10.07], [1.99, 8.54, 4.56], [2.35, 7.1, 1.92], [9.59, 2.03, 6.12], [3.88, 10.75, 0.42], [0.92, 10.14, 1.76], [2.4, 5.88, 7.0], [8.02, 4.08, 4.02], [5.44, 2.32, 2.68], [5.14, 6.83, 8.22]], "In": [[7.63, 3.29, 8.04], [4.62, 9.22, 5.96], [10.76, 4.84, 2.13], [3.12, 0.85, 3.81], [0.54, 3.52, 8.83], [2.12, 2.39, 0.99], [5.22, 4.3, 0.04], [8.04, 6.74, 2.31], [4.92, 6.77, 3.73], [5.31, 8.07, 0.27], [2.67, 9.21, 8.61], [7.15, 0.95, 0.09], [7.69, 7.44, 5.36], [2.43, 3.97, 4.06], [10.29, 0.11, 9.82], [6.95, 9.93, 2.91], [6.46, 1.3, 5.4], [9.81, 1.74, 2.53], [8.08, 6.83, 8.46], [10.22, 5.04, 5.7], [5.45, 4.45, 5.94], [1.58, 1.11, 6.88]], "O": [[7.51, 4.17, 6.09], [5.64, 10.37, 0.68], [3.61, 2.64, 2.68], [4.34, 8.39, 7.79], [6.78, 8.22, 1.74], [10.01, 3.55, 7.12], [8.01, 0.18, 4.48], [8.24, 2.48, 9.96], [8.69, 8.4, 3.76], [1.78, 7.6, 7.37], [8.22, 0.51, 1.79], [2.39, 2.92, 7.87], [9.89, 7.62, 9.11], [8.02, 1.49, 7.0], [9.45, 5.43, 3.82], [4.17, 5.49, 7.27], [0.36, 1.06, 0.77], [0.16, 1.54, 8.51], [4.17, 7.11, 1.84], [6.46, 7.64, 9.39], [1.58, 6.86, 0.24], [5.98, 8.52, 4.5], [6.93, 5.91, 3.92], [1.51, 5.36, 8.62], [9.62, 6.35, 1.03], [2.65, 0.21, 1.82], [0.32, 8.58, 5.33], [1.63, 8.59, 2.72], [1.47, 5.1, 5.64], [0.01, 10.77, 3.25], [3.08, 4.13, 0.24], [5.06, 2.43, 6.51], [0.69, 9.79, 8.32], [6.12, 10.47, 6.79], [4.35, 6.19, 9.91], [3.35, 0.27, 7.71], [10.57, 0.52, 5.94], [8.82, 3.62, 2.07], [9.39, 2.8, 4.48], [9.4, 6.71, 6.63], [3.46, 1.48, 10.25], [3.43, 9.1, 10.53], [3.4, 7.5, 5.01], [10.76, 9.27, 0.43], [4.32, 4.85, 4.3], [6.96, 5.28, 0.77], [6.57, 6.66, 6.94], [0.9, 3.02, 2.63], [2.18, 2.13, 5.1], [5.62, 3.25, 8.99], [5.31, 0.61, 3.6], [2.84, 10.1, 5.15], [1.74, 5.65, 2.83], [8.83, 9.21, 6.69], [8.22, 10.52, 9.38], [6.53, 2.97, 3.99], [10.65, 4.05, 10.78], [5.93, 2.53, 0.97], [8.38, 4.93, 9.06]], "Sn": [[9.7, 9.92, 4.71], [4.1, 2.08, 8.31], [10.66, 8.24, 7.31], [8.59, 4.22, 0.14]]}}, "density": {"method": "The volume that VASP's r²SCAN+rVV10 gave after the learned potential's quench.", "known_error": "It was 4% from the measured density (root mean square) in 45 oxide glasses and dense films.", "g_per_cm3": 6.33}, "thermal_conductivity": {"method": "Calculated by the harmonic theory of Allen and Feldman, in r²SCAN+rVV10 without spin, by our plane-wave PAW DFT code. That relaxed the cell's atoms again at its volume, to 0.003 eV/Å, and found its force constants by perturbation theory, at 500 eV and Γ. They were interpolated to 4×4×4 wavevectors, with the long-ranged forces of the Born charges. A mode's diffusivity sums its couplings to the others by the heat flux, and we gave that sum's delta function a Gaussian's standard deviation of 1 meV, which is four spacings of the lower half of the modes. The modes have Bose–Einstein statistics, and the structure is frozen at every temperature. Anharmonicity, the long free paths of sound waves, any electrons' heat and a film's interfaces are left out.", "known_error": "It usually reads low, and it failed its check on films. For about 55 bulk oxide glasses at room temperature, it gave a median 0.8 of the measured value, and 0.65 to 1.1 for eight in ten. About a quarter of those were measured as diffusivities, which we multiplied by our own heat capacities. For 19 oxide and nitride films the median was 0.8 too, but that range was 0.5 to 1.6, and it predicted the changes between one laboratory's films no better than assuming none. In–Zn and In–Ga–Zn oxides read 0.45 to 0.75, and no oxide of Hf or Zr could be checked. Other temperatures are nearly unchecked, and the cold values can be much lower still, as Si₃N₄'s was at 100 K.", "at_300_k_w_per_m_k": 0.769, "along_x_y_and_z_at_300_k_w_per_m_k": [0.794, 0.721, 0.792], "by_temperature_w_per_m_k": {"100 K": 0.449, "150 K": 0.58, "200 K": 0.667, "250 K": 0.727, "300 K": 0.769, "400 K": 0.82, "500 K": 0.848, "600 K": 0.864}}, "dielectric_response": {"method": "Perturbation theory in r²SCAN+rVV10 by our DFT code, on a shifted 2×2×2 mesh, with the ions' part from the harmonic modes at Γ. One soft mode can dominate that part in a cell.", "known_error": "These weren't themselves checked against measurements. In 356 oxide cells both constants were a median 2% above those of a method in VASP, whose static constant erred by about 25% against measured oxides. That one was 1.6 to 1.8 times too high for five of nine films with much La or Zr, and only 0.4 to 0.6 of the four highest measured constants, those of Nb₂O₅, SrTa₂O₆, LaLuO₃ and a bismuth borate.", "electronic_dielectric_constant": 4.19, "static_dielectric_constant": 14.7, "mean_born_charges_e": {"Ga": 2.94, "In": 3.27, "O": -2.09, "Sn": 3.96}}, "run_times": ["r²SCAN+rVV10 relaxation, perturbation theory with a field and Allen–Feldman sums in our DFT code (97 atoms): 672 s on 16 vCPUs (AMD EPYC)."]}